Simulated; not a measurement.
{"formula": "Ca3Ag3Al", "space_group": "C2/m", "property": "plasma frequency and Fermi velocity", "method": {"name": "r²SCAN", "program": "The DFT code and BoltzTraP2 26.3.1", "known_error": "In our tests on 28 metals, its plasma frequencies missed the measured ones by 13% in the median and were mostly too high, most of all in the magnets Fe and FeSn, at 1.7 and 2.6 times the measured."}, "notes": ["BoltzTraP2 interpolated the bands from 10386 irreducible k-points. The sums over the Fermi surface are at 300 K, without spin–orbit coupling. The plasma frequency is Drude's, unscreened. All electrons are taken to have one mean free path λ, which isn't calculated. Correlations that make electrons heavier are left out."], "values": {"plasma_frequency_eV": 3.3, "rms_fermi_velocity_1e5_m_per_s": 4.13, "resistivity_times_mean_free_path_1e-16_ohm_m2": 20.6, "lowest_plasma_frequency_eV": 2.34, "highest_plasma_frequency_eV": 3.87, "resistivity_times_mean_free_path_along_best_axis_1e-16_ohm_m2": 15.4, "resistivity_times_mean_free_path_along_worst_axis_1e-16_ohm_m2": 35.5}, "structure": {"cell": {"a": 11.293, "b": 4.438, "c": 15.068, "beta": 110.09}, "sites": [["Ca", "4i", 0.0238, 0, 0.3838], ["Ca", "4i", 0.1056, 0, 0.9214], ["Ca", "4i", 0.246, 0, 0.2335], ["Ag", "4i", 0.3656, 0, 0.4568], ["Ag", "4i", 0.3911, 0, 0.9209], ["Ag", "4i", 0.4571, 0, 0.7582], ["Al", "4i", 0.2585, 0, 0.5918]], "relaxed_in": "r²SCAN", "starting_structure": "a calculated one from the Alexandria database"}, "ground_state": {"method": "r²SCAN", "program": "dft", "energy_above_hull_meV_per_atom": 33, "magnetic_order": "none"}, "notes_on_the_results": {"notes": ["The plasma frequency is 3.87 eV along b, 3.49 at 3° from the normal to the ab plane and 2.34 at 3° from a, with a root mean square of 3.30. On their own k-mesh, these sums have 0.62 states per eV and atom at the Fermi level.", "The resistivity times λ is 15.4 × 10⁻¹⁶ Ω m² along b, 19.0 at 4° from the normal to the ab plane and 35.5 at 4° from a, with a harmonic mean of 20.6."]}, "run_times": {"this_property": ["r²SCAN single point with band energies, 25 runs (14 atoms, 144 k-points): from 11 s (bands at 64 k-points) to 65 s (bands at 945 k-points) on 16 vCPUs (AMD EPYC), summing to 19 min.", "BoltzTraP2, band interpolation and Boltzmann transport, 4 runs (14 atoms, 9 bands): from 3 s (64 irreducible k-points) to 10 s (1,256 irreducible k-points) on 4 vCPUs (AMD EPYC), summing to 21 s.", "BoltzTraP2, band interpolation and Boltzmann transport, 2 runs (14 atoms, 9 bands): 30 s (3,692 irreducible k-points) and 4.3 min (10,386 irreducible k-points) on 32 vCPUs (AMD EPYC).", "Together these used 7.7 vCPU-hours."]}}